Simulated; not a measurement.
{"formula": "Ba2HfSe2S2", "space_group": "I4/mmm", "property": "point defect", "of": {"defect": "Ba vacancy"}, "method": {"name": "r²SCAN+rVV10 supercell at one k-point, searched from several starting structures in PBEsol, corrected for its size, and set against HSE06's band edges", "program": "VASP 6.6.1, with our DFT code for the band edges and the permittivity, and pydefect 0.10.1 for the correction"}, "notes": ["Charges from +4 to −2 were calculated, in a supercell of 56 atoms whose images lie 9.9 Å apart. There, at one mean-value k-point, away from Γ, VASP relaxed 34 defect structures with PBEsol, and then, with r²SCAN+rVV10, the best at each charge that the defect held. A relaxation stops, often at its first step in the second functional, once it is predicted to gain under 4 meV more in the first or 8 meV in the second, and that gain is counted. One that runs out of steps may have up to 50 meV left. The size correction (after Kumagai and Oba) uses a static permittivity of 17 to 30 by axis.", "The remaining notes are on the crystal's structure and ground state.", "With spin–orbit coupling a gap in r²SCAN+rVV10 is usually too narrow, so it needn't be nearer the real one than the gap without."], "caution": "Some of these results are doubtful; see the notes after them.", "structure": {"cell": {"a": 4.939, "c": 16.352}, "sites": [["Ba", "4e", 0, 0, 0.3611], ["Hf", "2a", 0, 0, 0], ["Se", "4e", 0, 0, 0.1644], ["S", "4c", 0, 0.5, 0]], "relaxed_in": "r²SCAN+rVV10", "starting_structure": "a calculated one from the Alexandria database"}, "values": {"host_band_gap_eV": 1.41, "stable_charges": [4, 3, 2, -2], "further_charges_may_be_stable": true, "transition_levels": [{"charges": "+4/+3", "above_valence_band_eV": 0.17, "below_conduction_band_eV": 1.23}, {"charges": "+3/+2", "above_valence_band_eV": 0.19, "below_conduction_band_eV": 1.21}, {"charges": "+2/-2", "above_valence_band_eV": 0.8, "below_conduction_band_eV": 0.61}], "formation_energy_with_fermi_level_at_valence_band_top_eV": {"+4": -0.13, "+3": 0.04, "+2": 0.24, "0": 2.49, "-2": 3.44}, "formation_energy_with_fermi_level_in_mid_gap_eV": 1.64, "growth_for_these_energies": {"favours_the_defect": "most", "chemical_potentials_from_elements_at_0_K_eV": {"Ba": -5.05}, "in_equilibrium_with": ["solid BaSe₃ from the Materials Project", "solid HfS₂ from the Materials Project"]}, "opposite_growth": {"chemical_potentials_from_elements_at_0_K_eV": {"Ba": -2.5}, "in_equilibrium_with": ["solid BaSe from the Materials Project", "solid HfS from the Materials Project", "solid Ba₄HfS₆ (structure by analogy)"], "adds_to_formation_energy_eV": 2.55}, "unpaired_electrons": {"+4": 0, "+3": 1, "+2": 0, "-2": 0}, "capture_of_a_carrier": {"charge_before": 3, "captures": "electron", "zero_phonon_line_eV": 1.21, "relaxation_energy_eV": 0.29, "mean_phonon_energy_meV": 24, "huang_rhys_factor": 12.0, "classical_barrier_to_nonradiative_capture_eV": 0.72, "emission_peak_if_radiative_eV": 0.92, "emission_width_at_300_K_eV": 0.3}}, "ground_state": {"method": "r²SCAN+rVV10", "program": "our DFT code", "energy_above_hull_meV_per_atom": 0, "magnetic_order": "none"}, "notes_on_the_results": {"notes": ["Aligned by the mean electrostatic potential, HSE06's valence-band top lies 0.30 eV below r²SCAN+rVV10's, and its conduction-band bottom 0.11 eV above r²SCAN+rVV10's, whose gap is 0.99 eV with the supercell's settings. These values leave out spin–orbit coupling, which narrows the ground state's gap by 0.11 eV. Unless it is said below, a deep level stays put while those edges move, so its depth changes by that edge's shift.", "The level (+2/−2) is where those two charges cross, but the charge −1 may be stable between them, since its hole might trap itself in so polar a crystal, and no distortion that would trap it was calculated. Whatever that state's energy, the charges 0 and −2 cross 0.48 eV above the valence-band top and 0.93 eV below the conduction-band bottom. The charge of +2 may not be stable at all, since the state at a charge of −1 may lie lower.", "At a charge of −2, its 5 nearest Se (at first 3.22 to 3.52 Å away) move about 0.1 Å outwards, and its 4 nearest S (at first 3.36 Å away) move by under 0.05 Å on average. At a charge of +2, one Se atom nearby moves 2.6 Å towards the site, and then has 2 Se at 2.40 Å. At a charge of +3, with one unpaired electron and 60% of the atoms' spin on four Se and two S, one Se atom nearby moves 2.5 Å towards the site, and then has 2 Se at 2.35 Å. At a charge of +4, one Se atom nearby moves 2.6 Å towards the site, and then has 2 Se at 2.38 to 2.41 Å, and 5 atoms have between them formed 1 S–Se bond of 2.25 Å and 2 Se–Se bonds of 2.38 to 2.41 Å.", "At a charge of 0 it or the atoms near it can rearrange, but the best such structure that was found misses being stable by 0.65 eV where it comes nearest: one Se atom nearby moves 1.3 Å towards the site, and then has 1 S at 2.24 Å.", "At a charge of +3 the defect can capture an electron from the conduction-band bottom, which frees 1.21 eV. The atoms then move, by 2.4 amu^½ Å in mass-weighted distance, and give 0.29 eV to phonons, so the emission peaks at 0.92 eV. Of that relaxation, 0.17 eV is the correction for the cell's size, mostly for the ions' polarisation beyond it. The motion and its forces are only those within the cell. By the forces that set off that motion, the phonons' mean energy is 24 meV, and so the Huang–Rhys factor is 12. That makes the band 0.20 eV wide at half its height in the cold, and 0.30 eV at 300 K. The two states' parabolas cross 0.72 eV up, which is the classical barrier to capture without light. Any error in HSE06's gap passes into these energies. Stiff modes rule the phonons' mean energy, so the Huang–Rhys factor is a lower bound. In our tests in GaN, this method's emission peaks were 0.15 to 0.9 eV too low.", "At a charge of 0 or above, the vacancy's holes can bond the anions around it in many ways. So further starting structures brought those anions together, or moved one towards the empty site. The most promising new structures, if any, were also relaxed in r²SCAN+rVV10, and count where it finds them clearly lower. A still lower one isn't ruled out. That near the valence-band top, and at so high a charge, (+4/+3) and (+3/+2) may not lie in the gap at all, given the error of the correction for the cell's size.", "These further numbers aren't settled. By r²SCAN+rVV10's own states, at +4, +3, +2, 0 and −2, (+2/−2) lies 0.61 eV below the conduction-band bottom. With a calculated band mass of 0.6 free-electron masses, a hydrogen-like model would bind the hole at a charge of −1 by roughly 0.053 eV.", "With the Fermi level less than 0.03 eV above the valence-band top its energy is below zero, so it would form until it had pushed the Fermi level back.", "The level (+4/+3) lies inside r²SCAN's own valence band, and would leave the gap if it moved with that edge to HSE06's. The level (+3/+2) lies inside r²SCAN's own valence band, and would leave the gap if it moved with that edge to HSE06's. The charge +3 is stable by only 0.01 eV, which is within this method's error, so it may not be stable at all. Only the nearest neighbours are listed, so longer bonds may be left out.", "The remaining notes are on the crystal's structure and ground state.", "At its size, the gap in r²SCAN+rVV10 is typically 20 to 40% too narrow, by our tests, and can be under half the real one."], "on_the_method": {"known_error": "This sort of defect wasn't checked systematically, but donors' levels deeper than 0.1 eV were 0.4 eV from measured ones on average, and anion vacancies' 0.6 eV; formation energies were 0.5 eV off for Schottky and Frenkel pairs, nearly all in halides, and a like calculation of neutral oxygen vacancies was 0.8 eV off."}}, "run_times": {"this_property": ["Our DFT code, r²SCAN single point, 2 runs (7 atoms): 9 s (75 k-points) and 11 s (243 k-points) on 4 vCPUs (AMD EPYC).", "Our DFT code, r²SCAN single point with band energies, 2 runs (7 atoms, 147 k-points): 10 s (bands at 7 k-points) and 16 s (bands at 65 k-points) on 4 vCPUs (AMD EPYC).", "Our DFT code, HSE06 single point with band energies (7 atoms, 72 k-points, bands at 1 k-point): 33 s on 16 vCPUs (AMD EPYC).", "Our DFT code, r²SCAN single point with band energies (7 atoms, 147 k-points, bands at 4 k-points): 15 s on 4 vCPUs (Intel Xeon).", "Our DFT code, r²SCAN DFPT Γ-point phonons, permittivity and Born charges with their ground state (7 atoms, 147 k-points, further k-points of its own for the field's response): 24 s on 16 vCPUs (AMD EPYC).", "pydefect, finite-size charge corrections, 31 runs: 2 to 3 s each on 4 vCPUs, summing to 72 s.", "Its runs, timed or not, include those on the perfect crystal, and any on an element, but not those behind its hull of competing phases."]}}